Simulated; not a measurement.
{"formula": "SrGaO2Cl", "space_group": "C2/m", "property": "Bader charges", "method": {"name": "r²SCAN, with Bader's analysis of the density", "program": "our DFT code", "known_error": "In our tests on over 100 crystals, our DFT code's and VASP's mean charges of an element differed by 0.01 e in the median, and by about 0.3 e at most, in perchlorates, where our DFT code's match a calculation with all the electrons."}, "notes": ["A Bader charge is not an oxidation state: in a salt it's usually smaller, and in an alloy it also counts how the atoms share the space.", "Our own script averages the atoms' charges, and gives any maximum of the density on a bond between two like atoms of a non-metal or metalloid to those atoms.", "The remaining notes are on the crystal's structure and ground state.", "The gap in r²SCAN is typically 20 to 30% too narrow, by our tests."], "structure": {"cell": {"a": 9.898, "b": 3.945, "c": 9.346, "beta": 102.5}, "sites": [["Sr", "4i", 0.1047, 0, 0.2875], ["Ga", "4i", 0.361, 0, 0.9983], ["O", "4i", 0.1859, 0, 0.0456], ["O", "4i", 0.4771, 0, 0.8541], ["Cl", "4i", 0.165, 0, 0.6223]], "relaxed_in": "r²SCAN", "starting_structure": "a calculated one from the Open Quantum Materials Database"}, "values": {"mean_charges_e": {"Sr": 1.63, "Ga": 1.93, "O": -1.37, "Cl": -0.83}, "mean_basin_volumes_Å3": {"Sr": 17.8, "Ga": 8.4, "O": 14.8, "Cl": 32.8}}, "ground_state": {"method": "r²SCAN", "program": "our DFT code", "energy_above_hull_meV_per_atom": 24, "magnetic_order": "none"}, "run_times": {"this_property": ["Our DFT code, r²SCAN single point with Bader charges (10 atoms, 225 k-points): 27 s on 4 vCPUs (Intel Xeon)."]}}